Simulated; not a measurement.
{"formula": "SmCo2Si2", "space_group": "I4/mmm", "property": "relaxed structure and formation energy", "method": {"name": "r²SCAN", "program": "our DFT code", "known_error": "On compounds of trivalent lanthanides with 4f in the core in our tests, it missed measured volumes by 1.5% and five formation enthalpies by 0.1 eV per atom on average. Its competing phases and elements may have used one too. Put on one zero, their energies agreed within 0.13 meV per atom in nine of ten, but about one magnetic run in fifty ended in another state."}, "notes": ["A learned potential took the relaxation's first steps, and DFT finished it. No distortion of lower symmetry was looked for, except any that an order of spins or orbitals brings, so the crystal may be unstable against one.", "The hull is built from a list of measured and predicted phases of these elements, in the same method. Most of those were relaxed by a learned potential and then loosely by DFT, which in a few left the potential's cell as it was.", "The states at the Fermi level are averaged over about 0.1 eV.", "Our list of phases has no other structure of this formula, so none was compared.", "Sm is calculated as trivalent, with its 4f electrons held in the core, so their moment and levels are left out. Its PAW file is pslibrary's, regenerated with an added f projector that was set by agreement with VASP.", "Holding 4f in the core leaves false steps in formation energy from one lanthanide to the next. The energy above the hull mostly cancels these steps. r²SCAN puts the magnetic metals Cr, Fe and Co too low in energy beside many of their compounds, so one that has been made can seem unstable, most of all where that element is among its competing phases. In our tests, the formation energies of CoSb, Co₂P, Zr₂Co, HfCo₂, FeGe, FeSi and Cr₃Si lay about 0.1 to 0.2 eV per atom above measured ones, but those of Pt's alloys with Cr or Fe (CrPt₃, FePt, FePt₃ and Fe₃Pt) lay about as far below. A frozen 4f shell overstates the lanthanides' contraction. In our r²SCAN tests against measured cells, insulators' volumes were typically 2% too large with Pr or Nd and 1 to 2% too small with Dy to Tm, against 0.5% too large with Y, La or Lu."], "structure": {"cell": {"a": 3.886, "c": 9.865}, "sites": [["Sm", "2a", 0, 0, 0], ["Co", "4d", 0, 0.5, 0.25], ["Si", "4e", 0, 0, 0.3677]], "relaxed_in": "r²SCAN", "before_relaxation": {"source": "a calculated one from the Materials Project", "space_group": "I4/mmm", "cell": {"a": 3.893, "c": 9.847}, "sites": [["Sm", "2a", 0, 0, 0], ["Co", "4d", 0, 0.5, 0.25], ["Si", "4e", 0, 0, 0.3676]]}}, "values": {"formation_energy_eV_per_atom": -0.73, "energy_above_hull_meV_per_atom": 0, "band_gap_eV": 0.0, "states_at_fermi_level_per_eV_per_atom": 0.46, "unenhanced_sommerfeld_coefficient_mJ_per_K2_per_mol_of_atoms": 1.08, "density_g_per_cm3": 7.23, "volume_Å3_per_atom": 14.9, "magnetic_order_without_4f_moments": "none", "dimensions_of_bonding": 3, "is_polar": false, "nearest_neighbours_Å": {"Co–Si": 2.26, "Sm–Si": 3.04}, "neighbours": {"Sm": "8 Si at 3.04 Å and 8 Co at 3.14 Å [2 more Si at 3.63 Å]", "Co": "4 Si at 2.26 Å, 4 Co at 2.75 Å and 4 Sm at 3.14 Å", "Si": "4 Co at 2.26 Å, 1 Si at 2.61 Å and 4 Sm at 3.04 Å [1 more Sm at 3.63 Å]"}, "shortest_distances_of_other_pairs_Å": {"Sm–Sm": 3.89}, "lowest_mixture_of_other_formulas": [{"formula": "SmCo3Si2", "space_group": "Imma", "share_of_atoms": 0.6, "formation_energy_eV_per_atom": -0.575, "structure_is_by_analogy": true}, {"formula": "SmCoSi2", "space_group": "Pmmn", "share_of_atoms": 0.4, "formation_energy_eV_per_atom": -0.759, "structure_is_from": "our own calculations"}], "energy_above_that_mixture_meV_per_atom": -82}, "notes_on_the_results": {"notes": ["The formation energy is relative to rhombohedral Sm, ferromagnetic fcc Co (lower in r²SCAN than its usual form) and diamond Si.", "The relaxed crystal is itself among the listed phases, one from the Materials Project, and the Materials Project or the COD lists a sample in its space group.", "No lower state came from starting with parallel or opposed spins."]}, "run_times": {"relaxation_and_ground_state": ["The learned potential PET-OMat, first guess at the structure, which DFT may not use (5 atoms): 7 s on 4 vCPUs (AMD EPYC).", "Our DFT code, r²SCAN single point, 11 runs: from 6 s (5 atoms, 512 k-points, light settings) to 23 s (10 atoms, 256 k-points, spin-polarised, light settings) on 4 vCPUs (AMD EPYC), summing to 2.3 min.", "Our DFT code, r²SCAN relaxation (5 atoms, 512 k-points, 5 steps): 9 s on 4 vCPUs (AMD EPYC).", "Our DFT code, r²SCAN single point with band energies (5 atoms, 576 k-points, bands at 284 k-points): 9 s on 4 vCPUs (AMD EPYC).", "Together these used 11 vCPU-minutes."]}}